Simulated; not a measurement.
{"material": "amorphous Sn₄₀Ga₃₆Zn₂₄ oxide", "family": "amorphous oxide semiconductors", "design": {"base": "Sn", "second": "Ga", "second_percent": 36, "third": "Zn", "third_percent": 24, "fourth": null, "fourth_percent": 0}, "nominal_atomic_percent": {"Ga": 13.95, "O": 61.24, "Sn": 15.5, "Zn": 9.3}, "method": "One cell of this glass, which learned potentials quenched from the melt and DFT then relaxed. One cell's values scatter about the glass's. Springs kept the hot anions from pairing. So fast a quench leaves more disorder than a real glass has, and the composition may really crystallise or unmix. VASP then calculated the cells in r²SCAN+rVV10 at one k-point, without spin. A cell counts as relaxed if no force is over 0.15 eV/Å. A learned potential proposes how the ions follow a strain or a field, and directions in which it slides are pinned. That can leave one cell's modulus a fifth too high. The moduli are Voigt's averages, an upper bound. Neighbours are counted within 1.32 times the cation's usual distance to its three nearest anions, and their means are over the cations. The mean bond length averages each kind of bond's median. The formation energy is from the elements' crystals and molecules, whose runs had their own cutoff and k-meshes, with no correction. The electrons' responses are plain r²SCAN's. ε∞ is from our DFT code, by perturbation theory on a 3×3×3 mesh, with the cells as VASP had relaxed them. The ions' part of κ is VASP's, with Born charges from a finite field at one k-point. The spectrum is VASP's, of independent electrons on a 3×3×3 mesh, with the empty bands raised by HSE06's shift. Tauc's line is fitted where α is 30,000 to 200,000 per cm, and no gap is given where it ends well below the cells' lowest transitions. The index is at 633 nm, from our DFT code's ε∞, with that spectrum's dispersion.", "check_against_measurements": {"summary": "Against measurements on dense films and bulk glasses of oxides and oxynitrides, this method's mean error, and its root-mean-square error in a change, were: density 1% low and 5% (45 cases); Young's modulus 18% low and 21% (29 cases); index 1% high and 3% (34 cases); dielectric constant κ 3% low and 37% (76 cases); Tauc gap 13% low and 23% (31 cases, and 1 with no value). Over amorphous materials of all sorts, they were 1% high and 2% for 50 bond lengths, and 1% high and 13% for 53 coordination numbers. No formation energy or thermal conductivity was compared. Those cases had ε∞ from VASP's finite field at one k-point, so the index and κ with our DFT code's ε∞ haven't been compared with measurements.", "properties": {"density": {"bar": "met", "least_change_taken_as_resolved": "12%"}, "Young's modulus": {"bar": "missed, with an error in a change of 21% (23% among films), against a bar of 11% and 64% for predicting no change", "least_change_taken_as_resolved": "26%"}, "refractive index": {"bar": "missed, with an error in a change of 4.1% among films, against a bar of 3.5% and 19% for predicting no change", "least_change_taken_as_resolved": "7%"}, "dielectric constant κ": {"bar": "missed, with an error in a change of 37% (45% among films), against a bar of 15% and 90% for predicting no change", "least_change_taken_as_resolved": "57%"}, "mean bond length": {"bar": "missed, with an error in a change of 2.7% among films, against a bar of 2% and 22% for predicting no change", "least_change_taken_as_resolved": "4%"}, "mean coordination number": {"bar": "missed, with an error in a change of 13% (15% among films), against a bar of 10% and 69% for predicting no change", "least_change_taken_as_resolved": "17%"}}}, "atoms_in_the_cell": {"Ga": 14, "O": 63, "Sn": 16, "Zn": 10}, "density_g_per_cm3": 5.896, "youngs_modulus_gpa": 115.276, "mean_coordination": 5.2, "mean_bond_length_angstrom": 1.999, "formation_energy_ev_per_atom": -1.793, "static_dielectric_constant": 12.887, "refractive_index": 2.045, "tauc_gap_ev": 2.573, "bulk_modulus_gpa": 102.658, "shear_modulus_gpa": 43.903, "electronic_dielectric_constant": 4.005, "hse06_gap_between_levels_at_gamma_ev": 2.456, "failures": [], "structure_from_the_learned_potential": {"cubic_cell_side_angstrom": 10.886, "positions_angstrom": {"Ga": [[2.126, 9.24, 9.27], [2.646, 6.658, 5.936], [10.558, 0.362, 8.397], [7.326, 2.678, 1.788], [9.568, 0.654, 1.315], [8.587, 5.318, 2.754], [9.643, 2.544, 10.026], [4.476, 4.519, 3.956], [3.531, 7.906, 3.308], [7.206, 3.4, 4.767], [0.763, 8.639, 2.803], [2.943, 0.728, 7.194], [1.716, 5.035, 3.01], [9.886, 10.643, 5.091]], "O": [[6.998, 7.992, 3.03], [4.511, 0.433, 6.022], [8.879, 9.684, 1.491], [6.348, 8.164, 6.145], [9.566, 10.696, 6.896], [4.497, 8.362, 1.706], [1.369, 5.128, 1.036], [2.736, 2.344, 10.78], [2.488, 9.53, 2.844], [5.331, 0.094, 0.377], [8.581, 3.529, 3.328], [6.7, 10.619, 7.856], [10.013, 5.892, 7.139], [4.884, 6.527, 3.51], [2.724, 5.207, 4.868], [6.021, 2.815, 3.109], [5.467, 10.5, 3.205], [9.481, 2.008, 8.276], [0.463, 9.871, 4.258], [4.499, 0.983, 8.714], [8.355, 8.507, 8.514], [10.269, 1.322, 4.271], [0.452, 3.469, 6.386], [1.298, 2.991, 3.751], [1.959, 7.008, 2.837], [3.24, 4.622, 9.485], [8.7, 4.257, 9.4], [3.809, 6.686, 7.311], [9.554, 5.875, 1.35], [7.944, 0.919, 2.296], [9.429, 8.227, 6.218], [1.431, 1.044, 8.527], [9.008, 2.56, 0.825], [2.925, 9.684, 7.61], [6.657, 1.731, 5.373], [4.595, 6.019, 0.312], [8.385, 6.08, 4.481], [10.153, 6.919, 9.954], [1.888, 0.551, 5.599], [0.428, 8.476, 0.974], [5.144, 8.349, 9.01], [6.466, 3.129, 7.855], [3.082, 2.666, 7.297], [0.481, 0.69, 1.856], [3.423, 8.238, 5.154], [1.001, 7.496, 6.121], [0.338, 9.363, 8.658], [6.201, 2.948, 0.14], [7.398, 7.623, 0.33], [4.057, 2.944, 4.858], [8.744, 3.612, 5.875], [6.895, 5.22, 2.044], [10.08, 7.795, 3.3], [3.336, 1.076, 2.753], [6.102, 5.853, 8.928], [0.272, 3.748, 9.431], [3.417, 4.407, 2.475], [10.862, 5.184, 3.969], [8.138, 10.084, 4.762], [2.66, 10.236, 10.757], [6.046, 4.86, 5.032], [2.411, 7.486, 9.801], [10.322, 0.729, 10.357]], "Sn": [[1.431, 0.912, 3.627], [5.836, 1.416, 7.206], [4.106, 6.472, 9.269], [10.176, 7.693, 8.109], [4.936, 1.341, 4.145], [3.903, 10.296, 1.586], [7.382, 9.974, 2.894], [9.404, 7.814, 0.842], [7.867, 9.443, 6.766], [10.222, 6.814, 5.043], [6.716, 4.102, 9.504], [2.129, 3.02, 8.966], [10.324, 3.286, 4.589], [5.917, 6.881, 1.538], [6.536, 6.813, 4.699], [9.78, 3.928, 7.586]], "Zn": [[1.413, 0.806, 0.136], [1.879, 9.423, 5.71], [6.946, 7.576, 9.34], [5.302, 10.195, 9.458], [1.742, 7.028, 0.678], [4.54, 8.578, 6.983], [10.672, 5.178, 10.771], [2.32, 3.368, 5.638], [4.625, 1.784, 10.571], [3.242, 4.388, 0.598]]}}, "structure_relaxed_by_dft": {"cubic_cell_side_angstrom": 10.851, "positions_angstrom": {"Ga": [[2.122, 9.207, 9.248], [2.65, 6.632, 5.896], [10.512, 0.365, 8.382], [7.3, 2.736, 1.806], [9.518, 0.675, 1.325], [8.607, 5.315, 2.772], [9.599, 2.545, 10.001], [4.491, 4.452, 3.915], [3.522, 7.869, 3.282], [7.176, 3.392, 4.779], [0.756, 8.617, 2.779], [2.928, 0.718, 7.175], [1.708, 4.984, 2.991], [9.851, 10.601, 5.068]], "O": [[6.964, 7.96, 3.031], [4.502, 0.391, 6.007], [8.844, 9.668, 1.476], [6.328, 8.142, 6.141], [9.529, 10.679, 6.875], [4.471, 8.307, 1.66], [1.365, 5.092, 1.024], [2.733, 2.34, 10.754], [2.49, 9.503, 2.833], [5.349, 0.088, 0.39], [8.543, 3.512, 3.334], [6.69, 10.601, 7.86], [9.975, 5.88, 7.113], [4.87, 6.48, 3.483], [2.701, 5.175, 4.828], [5.962, 2.837, 3.127], [5.433, 10.438, 3.198], [9.429, 2.008, 8.244], [0.467, 9.826, 4.248], [4.472, 0.972, 8.699], [8.336, 8.497, 8.491], [10.235, 1.319, 4.245], [0.453, 3.454, 6.368], [1.28, 3.002, 3.706], [1.936, 6.979, 2.826], [3.224, 4.615, 9.428], [8.67, 4.268, 9.384], [3.817, 6.658, 7.267], [9.531, 5.856, 1.332], [7.878, 0.942, 2.296], [9.404, 8.225, 6.191], [1.427, 1.04, 8.506], [9.003, 2.591, 0.852], [2.899, 9.641, 7.572], [6.639, 1.71, 5.368], [4.631, 5.948, 0.28], [8.345, 6.068, 4.5], [10.125, 6.903, 9.912], [1.881, 0.565, 5.572], [0.435, 8.462, 0.948], [5.117, 8.326, 8.992], [6.454, 3.113, 7.858], [3.101, 2.657, 7.281], [0.476, 0.671, 1.854], [3.431, 8.216, 5.127], [1.002, 7.472, 6.093], [0.334, 9.342, 8.636], [6.183, 2.949, 0.156], [7.376, 7.596, 0.334], [4.029, 2.905, 4.858], [8.715, 3.597, 5.874], [6.906, 5.173, 2.034], [10.014, 7.78, 3.268], [3.332, 1.08, 2.729], [6.096, 5.847, 8.849], [0.272, 3.733, 9.387], [3.42, 4.375, 2.445], [10.778, 5.172, 3.932], [8.094, 10.056, 4.74], [2.663, 10.209, 10.727], [6.013, 4.846, 5.063], [2.41, 7.448, 9.767], [10.277, 0.728, 10.329]], "Sn": [[1.437, 0.917, 3.607], [5.802, 1.416, 7.194], [4.105, 6.45, 9.223], [10.148, 7.678, 8.078], [4.917, 1.314, 4.14], [3.902, 10.256, 1.574], [7.353, 9.94, 2.873], [9.381, 7.793, 0.835], [7.837, 9.428, 6.747], [10.185, 6.807, 5.022], [6.686, 4.115, 9.491], [2.129, 3.005, 8.938], [10.282, 3.271, 4.576], [5.906, 6.832, 1.534], [6.497, 6.79, 4.698], [9.744, 3.924, 7.571]], "Zn": [[1.401, 0.809, 0.138], [1.874, 9.39, 5.693], [6.926, 7.562, 9.307], [5.322, 10.165, 9.438], [1.744, 6.995, 0.678], [4.528, 8.575, 6.956], [10.637, 5.158, 10.724], [2.316, 3.366, 5.641], [4.625, 1.778, 10.55], [3.236, 4.357, 0.578]]}}, "run_times": ["r²SCAN response to a field in our DFT code, 4 runs (98 to 103 atoms): 27 to 35 s each on one H100."]}